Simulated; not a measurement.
{"formula": "Cs2CuMnCl6", "space_group": "P4/nmm", "property": "refractive index and optical absorption", "method": {"name": "r²SCAN+U+rVV10 by independent particles, moved to HSE06's gap, without excitons, local fields, phonons or spin–orbit coupling", "program": "dft", "known_error": "We have no test on magnets, and in our tests on 54 other crystals with direct gaps over 1.2 eV, it missed the refractive index measured below the gap by 3% on average."}, "notes": ["HSE06 can hold up moments and open a false gap in a compound that is really a metal, as many with one d electron or a mixed valence are.", "The onsets share the error of HSE06's gap. In our tests on 44 magnetic insulators of 3d metals, HSE06 missed the measured gap, mostly an edge of absorption, by 0.7 eV on average, and was usually too wide.", "Coordinates of k are in the reciprocal axes of the conventional cell.", "The remaining notes are on the crystal's structure and ground state.", "r²SCAN binds monovalent Cu in halides too weakly against divalent Cu and the metal, by 0.3 to 0.5 eV for each Cu atom in our tests against measurement. So it makes the real CuCl, CuBr and CuI unstable, and halides with less Cu too stable.", "r²SCAN+U+rVV10 can choose the wrong magnetic order, or give one to a crystal that really has none."], "caution": "Some of these results are doubtful; see the notes after them.", "values": {"refractive_index_at_long_wavelengths": 2.13, "electronic_permittivity": 4.53, "refractive_index_at_589_nm": 2.65, "refractive_index_at_589_nm_by_polarisation": {"across c": 2.92, "along c": 2.15}, "birefringence_at_long_wavelengths": 0.36, "birefringence_at_589_nm": 0.767, "abbe_number": null, "onset_of_direct_absorption_at_1_per_μm_eV": 1.77, "onset_above_band_gap_eV": 0.13, "onset_of_direct_absorption_at_10_per_μm_eV": 1.86, "direct_absorption_at_589_nm_per_μm": 22, "efficiency_of_an_ideal_solar_cell_0.5_μm_thick_by_direct_absorption_percent": 25.1}, "structure": {"origin_choice": 2, "cell": {"a": 6.958, "c": 10.555}, "sites": [["Cs", "2a", 0.75, 0.25, 0], ["Cs", "2b", 0.75, 0.25, 0.5], ["Cu", "2c", 0.25, 0.25, 0.2492], ["Mn", "2c", 0.25, 0.25, 0.7501], ["Cl", "2c", 0.25, 0.25, 0.5244], ["Cl", "2c", 0.25, 0.25, 0.976], ["Cl", "8j", 0.014, 0.014, 0.2498]], "relaxed_in": "r²SCAN+U+rVV10 (U = 1.7 eV on Mn)", "starting_structure": "a calculated one from the Alexandria database"}, "ground_state": {"method": "r²SCAN+U+rVV10", "program": "dft", "energy_above_hull_meV_per_atom": 7, "magnetic_order": "ferrimagnetic"}, "notes_on_the_results": {"notes": ["Every transition is moved up by 1.18 eV, which makes the least direct gap 1.77 eV, as in HSE06. The band gap in HSE06 is 1.65 eV, and without phonons nothing is absorbed between the two. The calculated cell is nearly 2 copies of a smaller one, whose bands it folds together, so the least direct gap here may be an indirect gap of that smaller cell.", "The transition across r²SCAN+U+rVV10's least direct gap, at a point near k = (0.41, 0, 0) in this cell's folded zone, is weak: its Kane energy 2|p|²/m is 0.82 eV, as a mean over polarisations (1.2 across c and 0.00 along c). That is summed over the 2 transitions within about 0.03 eV of the lowest. The first transition at that point whose mean Kane energy is 1 eV or more lies 2.05 eV higher. But absorption is strong just above that gap, so the transition across the least direct gap doesn't describe the edge.", "Some polarisation reaches 1 per μm at 1.77 eV, and at 2.03 eV all of them do, a spread of 0.25 eV. By axis, it is first reached at 1.77 eV across c and 2.03 eV along c.", "Up to 9 eV, the mean ε₂, smoothed by 0.1 eV, has peaks of 5.5 at 2.2 eV, 0.97 at 3.9 eV and 2.0 at 6.9 eV.", "Light of 589 nm lies above the direct gap, so the index there is the real part of a complex one, which we haven't tested and which can change fast with the wavelength. The mean index doesn't rise from 656 nm to 486, where it is 2.84 and 1.62, so it has no Abbe number.", "Sunlight (AM1.5G) offers 24.2 mA/cm² above the band gap of 1.65 eV, of which a film 500 nm thick on a mirror, with no reflection at its front, absorbs 20.3 by direct transitions. With only the radiative loss of a perfect absorber with that gap, a film's efficiency would be 25.1%. That is as uncertain as the absorption near the edge.", "The shift exceeds the gap that it corrects, so the strength of the absorption near the edge is uncertain. Where that absorption is strong, the index is uncertain too, even at long wavelengths. In a magnet one shift for all transitions is crude, and those within an ion's own shell, which colour many such crystals, are missing.", "The remaining notes are on the crystal's structure and ground state.", "The crystal's structure is within 0.1 Å of space group I4/mmm.", "The crystal's relaxation began in space group I4/mmm with 10 atoms in the primitive cell, and didn't keep that symmetry.", "The gap depends on the magnetic order: on the k-points of the final runs in r²SCAN+U+rVV10, an order with opposed spins at +5.7 meV per Mn has a gap about 0.4 eV wider than the given order's.", "The crystal has moments on Cu, which has no U, and in our tests on such compounds the gap in r²SCAN+U+rVV10 was typically a third of HSE06's."]}, "run_times": {"this_property": ["HSE06 single point with band energies (20 atoms, 16 k-points, bands at 3 k-points, spin-polarised): 41 s on 16 vCPUs (AMD EPYC).", "r²SCAN+U+rVV10 single point with independent-particle optics (20 atoms, 72 k-points, 201 bands, k·p interpolation between the k-points, spin-polarised): 73 s on 16 vCPUs (AMD EPYC).", "r²SCAN+U+rVV10 single point with independent-particle optics (20 atoms, 72 k-points, 1 k-point for the optics, 40 empty bands, spin-polarised): 63 s on 16 vCPUs (AMD EPYC).", "Together these used 47 vCPU-minutes."]}}